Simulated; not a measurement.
{"formula": "ScRh3C", "space_group": "Pm-3m", "property": "Seebeck coefficient against doping and temperature", "of": {"carriers": "electrons"}, "method": {"name": "Boltzmann equation at a constant relaxation time, on r²SCAN's bands with spin–orbit coupling", "program": "The DFT code and BoltzTraP2 26.3.1", "known_error": "In our tests on six undoped semimetals at 300 K, it had the wrong sign in four, and missed the measured coefficients by 9 to 177 μV/K. In later tests with the DFT code on ScAs and WSi₂, whose bands overlap by over 1 eV, it had the right signs, and missed their small coefficients by up to 7 μV/K. Our only test on a doped crystal whose bands overlap by over 0.1 eV in r²SCAN was Cu₃SbSe₄, which is really a semiconductor, and there it missed measured coefficients by up to 340 μV/K."}, "notes": ["Each mass is that of one parabolic band with as many electrons and the same conductivity or Seebeck coefficient. Those are of the electrons alone, and count the undoped crystal's own among them.", "While one sign of carrier conducts, the coefficient depends on how the relaxation time changes with energy, and not on its length. The second set of values has scattering in proportion to the density of states, which in doped crystals missed measurements by more, nearly always falling short, and sometimes had the wrong sign. Among undoped semimetals it had the measured sign in CoSi, NbP, NbAs, TaAs and ScAs, but on r²SCAN's bands not in Fe₂VAl.", "Doping only moves the Fermi level in the static crystal's bands, which is crude at 10²¹ per cm³. Phonon drag and polarons are left out, and whether the crystal can be so doped or so heated isn't calculated."], "caution": "Some of these results are doubtful; see the notes after them.", "values": {"net_doping_per_cm3": [1e+18, 1e+19, 1e+20, 1e+21], "seebeck_coefficient_microvolt_per_K": {"300 K": [1, -1, -19, -34], "600 K": [33, 31, 14, -60], "900 K": [37, 36, 25, -62]}, "seebeck_coefficient_with_scattering_by_density_of_states_microvolt_per_K": {"300 K": [65, 66, 61, -16], "600 K": [22, 22, 23, -15], "900 K": [2, 2, 2, -9]}, "conductivity_over_relaxation_time_1e18_per_ohm_m_s": {"300 K": [16, 16, 17, 37], "600 K": [24, 24, 24, 38], "900 K": [35, 35, 34, 42]}, "undoped_seebeck_coefficient_microvolt_per_K": {"300 K": 2, "600 K": 33, "900 K": 37}, "undoped_seebeck_coefficient_with_scattering_by_density_of_states_microvolt_per_K": {"300 K": 65, "600 K": 22, "900 K": 2}, "undoped_conductivity_over_relaxation_time_1e18_per_ohm_m_s": {"300 K": 16, "600 K": 24, "900 K": 35}, "undoped_carriers_of_each_sign_per_cm3": {"300 K": 1.4e+20, "600 K": 2.8e+20, "900 K": 4.9e+20}, "fermi_level_above_the_conduction_band_bottom_eV": {"300 K": [0.02, 0.03, 0.05, 0.2], "600 K": [0.04, 0.04, 0.06, 0.19], "900 K": [0.07, 0.07, 0.08, 0.19]}, "conductivity_mass_in_electron_masses": {"300 K": [1.0, 1.0, 0.96, 0.86], "600 K": [0.9, 0.9, 0.9, 0.88], "900 K": [0.9, 0.9, 0.9, 0.92]}, "seebeck_mass_in_electron_masses": {"300 K": [2.1, 2.1, 2.0, 1.5], "600 K": [1.7, 1.7, 1.7, 1.6], "900 K": [1.7, 1.7, 1.7, 1.7]}, "highest_power_factor_over_relaxation_time_1e10_W_per_m_K2_s": {"300 K": 4.2, "600 K": 14, "900 K": 16}, "doping_at_that_power_factor_per_cm3": {"300 K": 1e+21, "600 K": 1e+21, "900 K": 1e+21}, "seebeck_coefficient_at_that_power_factor_microvolt_per_K": {"300 K": -34, "600 K": -60, "900 K": -62}, "overlap_of_these_bands_eV": 0.28}, "structure": {"cell": {"a": 4.069}, "sites": [["Sc", "1a", 0, 0, 0], ["Rh", "3c", 0, 0.5, 0.5], ["C", "1b", 0.5, 0.5, 0.5]], "relaxed_in": "r²SCAN", "starting_structure": "a calculated one from the Materials Project"}, "ground_state": {"method": "r²SCAN", "program": "dft", "energy_above_hull_meV_per_atom": 75, "magnetic_order": "none"}, "notes_on_the_results": {"notes": ["The undoped crystal's own electrons and holes change the coefficient by 10 μV/K or more up to 10²¹ per cm³ at 300 K, up to 10²¹ at 600 K and up to 10²¹ at 900 K, and the second set's often at heavier doping and lower temperature too. Those values, of which some even have their sign reversed, hang on the overlap, and on giving electrons and holes the same relaxation time. r²SCAN can close a real gap. HSE06 gives these bands no gap.", "The bands have an overlap of 0.28 eV, against an overlap of 0.40 eV without spin–orbit coupling. A narrow gap or an overlap can change much with the method, and these results with it.", "Within 0.3 eV of their bottom, the conduction bands have minima at Γ (one valley, shared by 2 bands) and at R (one valley, 0.28 eV higher). Valleys with a barrier of under 15 meV between them count as one. Where two bands cross, the interpolation can make the crossing look like a valley.", "The sums count the calculated bands' states within 1.2 eV of the band edges, with BoltzTraP2's limit on the Fermi function's argument (fd._FD_XMAX) set to 60. For the second set, our script finds the mean squared velocity at each energy in bins of 0.005 meV, on up to eight randomly shifted k-meshes.", "BoltzTraP2 interpolated the bands from 279 k-points that symmetry leaves distinct, and misses further points near the edges by about 1 meV. As a check, the sums were repeated with those further points in the interpolation, and on a coarser mesh of the interpolated bands, each time with other random shifts. That changes the given tables of Seebeck coefficients and conductivities by 2% or less, with a coefficient's size taken as at least 86 μV/K and at most 500.", "If the real crystal has a gap, even HSE06 may leave it too narrow or closed, since the structure was relaxed without one, which can move the bonds that set it.", "The undoped values hang on the overlap, and the coefficient above all on the assumption that electrons and holes have the same relaxation time.", "The highest power factor is sought among the dopings of 10¹⁷ to 10²¹ per cm³ that give the coefficient the carriers' own sign, and leave the Fermi level within 0.5 eV of the overlap. At 300, 600 and 900 K it is still rising at one of those limits. At 300, 600 and 900 K its coefficient is under 100 μV/K in size, so the carriers' own conduction of heat would leave a poor thermoelectric."]}, "run_times": {"this_property": ["r²SCAN+SOC single point with band energies, 2 runs (5 atoms, 686 k-points): 12 s (bands at 16 k-points) and 15 s (bands at 35 k-points) on 4 vCPUs (AMD EPYC).", "r²SCAN+SOC single point with band energies, 2 runs (5 atoms, 686 k-points): 9 s (bands at 143 k-points) and 9 s (bands at 117 k-points) on 16 vCPUs (AMD EPYC).", "BoltzTraP2, band interpolation and Boltzmann transport, 3 runs (5 atoms, 7 bands): from 38 s (311 irreducible k-points) to 59 s (279 irreducible k-points) on 4 vCPUs (AMD EPYC), summing to 2.3 min.", "BoltzTraP2, band interpolation and search for valleys (5 atoms, 7 bands, 279 irreducible k-points): 29 s on 4 vCPUs (AMD EPYC).", "Together these used 18 vCPU-minutes."]}}